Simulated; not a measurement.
{"formula": "Ag4SeS", "space_group": "P4mm", "property": "dielectric response", "method": {"name": "r²SCAN perturbation theory, at 0 K", "program": "dft", "known_error": "In our tests against measurements, in r²SCAN, electronic permittivities over 5, in transition metals' compounds, were typically 16% too high (12 crystals), and static ones under 20 in those compounds were 13% off (10, mostly measured at room temperature)."}, "notes": ["In our tests on crystals that have gaps under 1.5 eV and no Pb or Bi, the electronic permittivity was up to 40% off.", "The indices and the reflectance, at normal incidence, hold well below the gap and above the vibrations, and the polarisability is by Clausius and Mossotti's relation. A single permittivity is a mean over directions, and the single index and the reflectance follow from the mean electronic permittivity. The principal indices are listed lowest first, and the birefringence is their spread.", "Tensors have x along a and y in the plane of a and b, and a Born tensor is that of the atom at its site's listed position, with a row for each direction of the field.", "The listed frequencies are harmonic, at Γ and transverse, with each degenerate set given once. Stability away from Γ wasn't calculated.", "The static permittivity is for a cell that keeps its shape, so it leaves out any part from a piezoelectric strain.", "The remaining notes are on the crystal's structure and ground state.", "r²SCAN puts Cu's and Ag's filled d levels too high, so such a compound's gap is typically 0.6 to 1.1 eV too narrow, and can close."], "caution": "Some of these results are doubtful; see the notes after them.", "values": {"static_permittivity": 12.3, "electronic_permittivity": 7.71, "ionic_permittivity": 4.55, "refractive_index": 2.78, "principal_refractive_indices": [2.56, 2.879, 2.879], "birefringence": 0.319, "reflectance_below_the_gap": 0.221, "electronic_polarisability_Å3_per_formula_unit": 23.3, "static_permittivity_tensor": [[14.5, 0, 0], [0, 14.5, 0], [0, 0, 7.74]], "electronic_permittivity_tensor": [[8.29, 0, 0], [0, 8.29, 0], [0, 0, 6.55]], "born_charges_e": [{"site": "Ag", "mean": 0.77, "tensor": [[0.78, 0.48, -0.11], [0.48, 0.78, -0.11], [-0.08, -0.08, 0.76]]}, {"site": "Se", "mean": -1.48, "tensor": [[-1.44, 0, 0], [0, -1.44, 0], [0, 0, -1.57]]}, {"site": "S", "mean": -1.61, "tensor": [[-1.67, 0, 0], [0, -1.67, 0], [0, 0, -1.47]]}], "infrared_active_frequencies_cm-1": [25, 98, 120, 181, 186, 274, 277], "permittivity_that_each_adds": [3.61, 0.11, 0.26, 0.05, 0.0, 0.38, 0.13], "other_optical_frequencies_cm-1": [15, 22, 106, 145], "highest_polar_longitudinal_frequency_cm-1": 286}, "structure": {"cell": {"a": 5.831, "c": 4.154}, "sites": [["Ag", "4d", 0.2517, 0.2517, 0], ["Se", "1a", 0, 0, 0.3566], ["S", "1b", 0.5, 0.5, 0.678]], "relaxed_in": "r²SCAN", "starting_structure": "a calculated one from the Open Quantum Materials Database"}, "ground_state": {"method": "r²SCAN", "program": "dft", "energy_above_hull_meV_per_atom": 16, "magnetic_order": "none"}, "notes_on_the_results": {"notes": ["Of the 4.55 that the ions add to the mean permittivity, 3.61 comes from the vibration at 25 cm⁻¹ (kinetic energy 90% Ag) and 0.38 from that at 274 cm⁻¹ (73% S and 25% Ag). The polar vibrations' mean frequency, weighted by what each adds and taken over inverse squares, is 28 cm⁻¹.", "The lowest optical vibration's kinetic energy is 100% Ag, and the highest one's 64% S and 32% Ag.", "The lowest frequency is too near zero to tell whether the crystal would distort, since for such a vibration a real one under 20 cm⁻¹ can't be told from an imaginary one.", "The remaining notes are on the crystal's structure and ground state.", "The crystal's relaxation began in space group P1 with 6 atoms in the primitive cell, and ended within 0.03 Å of the higher symmetry of space group P4mm."]}, "run_times": {"this_property": ["r²SCAN DFPT Γ-point phonons, permittivity and Born charges with their ground state (6 atoms, 112 k-points, 10×10×10 k-mesh for the density and further k-points of its own for the field's response): 4.0 min on 16 vCPUs (Intel Xeon).", "r²SCAN DFPT Γ-point phonons with their ground state (6 atoms, 432 k-points): 4.3 min on 16 vCPUs (AMD EPYC).", "Together these used 2.2 vCPU-hours."]}}